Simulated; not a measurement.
{"formula": "C4H6CdO2S4", "space_group": "C2/c", "property": "lattice thermal conductivity", "of": {"temperature_K": 300}, "method": {"name": "the phonons' Boltzmann equation with three-phonon, four-phonon and isotope scattering, and wave-like tunnelling between branches, on forces from r²SCAN+rVV10", "program": "The DFT code, phono3py 4.13 and FourPhonon 1.3, with our own scripts for the force constants", "known_error": "In our tests near 300 K, some in PBEsol, crystals that were too anharmonic for this method or had imaginary modes came out at 0.3 to 4 times the measured value."}, "notes": ["An element's sites are numbered in the order in which the structure lists them.", "Wavevectors q are in the reciprocal axes of the conventional cell.", "The remaining notes are on the crystal's structure and ground state.", "The gap in r²SCAN+rVV10 is typically 20 to 30% too narrow, by our tests."], "caution": "Some of these results are doubtful; see the notes after them.", "values": {"conductivity_W_per_m_K": null}, "structure": {"cell": {"a": 18.886, "b": 3.946, "c": 12.402, "beta": 108}, "sites": [["Cd", "4c", 0.25, 0.25, 0], ["H", "8f", 0.0115, 0.1466, 0.8697], ["H", "8f", 0.0376, 0.4587, 0.1651], ["H", "8f", 0.0839, 0.1542, 0.72], ["C", "8f", 0.0422, 0.2722, 0.6486], ["C", "8f", 0.1263, 0.3636, 0.543], ["O", "8f", 0.0632, 0.23, 0.5471], ["S", "8f", 0.145, 0.288, 0.4173], ["S", "8f", 0.183, 0.4101, 0.1509]], "relaxed_in": "r²SCAN+rVV10", "starting_structure": "a measured one from the Crystallography Open Database"}, "ground_state": {"method": "r²SCAN+rVV10", "program": "dft", "energy_above_hull_meV_per_atom": 229, "magnetic_order": "none"}, "notes_on_the_results": {"notes": ["The conductivity isn't settled, since the calculation gives its phonons a mean width of 33.5% of their frequencies, counting none as over 100%, which is too wide for the method, whose limit is 8%. That width may be the method's error, since the crystal has stiff bonds, with phonons up to 3153 cm⁻¹, and where such bonds swing, as in a molecular ion, this method can overstate four-phonon scattering. Without four-phonon scattering, whose calculated rates are unsure once they are so high, the mean width would be 4.7%. The fitted force constants give no imaginary phonon.", "Much of the heat would pass by tunnelling between modes, which this method overestimates in a crystal of weakly bound layers, chains or molecules. The solution itself came to 1.70 W/(m K), as a mean over directions. That and the figures below may be far off, and count as no values. In our tests, crystals that were too anharmonic mostly came out at 0.4 to 0.9 times their measured conductivities, but CuI at 4 times. The force constants were fitted to the forces in 70 randomly displaced supercells, with Born charges found by perturbation theory with r²SCAN.", "By direction, the solution came to 1.60 W/(m K) along a, 2.18 along b and 1.06 along c, and its principal values are 0.95, 1.98 and 2.18. The lowest lies 19° from c. The lowest isn't settled, since much of it is tunnelling between modes, which this method overestimates across weakly bound layers or chains. The middle principal value, 1.98, may be too high, since 89% of it is tunnelling between modes, which this method overestimates across weakly bound chains or molecules.", "The heat capacity is 1.67 MJ/(m³ K). In displacements as large as classical thermal motion's, the cubic forces are 14% of the harmonic ones. The strongest bonds set that figure, which says little of a loosely held atom. Over all the modes, most of which carry little heat, the phonons' widths are on average 33.5% of their frequencies, and would be 4.7% without four-phonon scattering. Four-phonon collisions make 35% of the scattering of those that carry the heat.", "Half of the heat is carried by phonons below 24 cm⁻¹, and nine tenths below 65, in a spectrum that reaches 3153 and whose widest gap runs from 1481 to 3032. Half is carried by free paths of over 7.0 nm, in modes that hold 0.42% of the heat capacity. Half is carried by phonons that are faster than 1.6 km/s, and half by those that live longer than 4.5 ps. These medians follow whichever modes still carry the heat, so more scattering can raise them.", "By frequency, 30% of the heat is carried below 20 cm⁻¹, and from there, in steps of 10 cm⁻¹, the shares are 28, 14, 10, 5, 5, 2, 1 and 1%, with 4% above 100. By branch, counted from the lowest at each wavevector, the first 6 carry 29, 26, 14, 6, 9 and 6%, and the other 96 together 10%.", "These are the 8 modes with the largest shares of the heat on this mesh of 162 wavevectors, each with its number of equivalent wavevectors, its frequency, speed and lifetime, and their joint share: branch 3 at q = (1/3, 0, 0), ×2, 22 cm⁻¹, 3.1 km/s, 14 ps, 7.2%; branch 2 at q = (0, 0, 1/3), ×2, 18 cm⁻¹, 1.8 km/s, 18 ps, 5.4%; branch 2 at q = (1/3, 1/9, 0), ×4, 21 cm⁻¹, 1.8 km/s, 10 ps, 5.2%; branch 1 at q = (0, 1/9, 0), ×2, 16 cm⁻¹, 1.7 km/s, 19 ps, 5.2%; branch 1 at q = (1/3, 0, 0), ×2, 12 cm⁻¹, 2.0 km/s, 24 ps, 4.8%; branch 1 at q = (0, 0, 1/3), ×2, 17 cm⁻¹, 1.6 km/s, 16 ps, 3.7%; branch 1 at q = (1/3, 1/9, 0), ×4, 19 cm⁻¹, 1.6 km/s, 7.4 ps, 3.0%; branch 1 at q = (1/3, 0, −1/3), ×2, 17 cm⁻¹, 1.5 km/s, 14 ps, 3.0%. The modes nearest Γ also stand for the longer waves that the mesh misses, so their shares, and those of the lowest frequencies, depend on the mesh. The four-phonon rates are sampled at random, so the lifetime and share of a mode that is scattered mostly that way can be far off.", "It would be 12% higher without four-phonon scattering, the same with one isotope of each element, and the same by relaxation times, which treat every collision as resisting the flow. Tunnelling between modes gives 85% of it, or 1.4 W/(m K), which is left out of the shares of the heat above. Our own correction for the longest sound waves, which phono3py's mesh samples poorly, gives 3% of the conductivity. In grains of 100 nm, whose walls scatter every phonon, it is 1.67 W/(m K), or 98% as much. That includes 1.4 W/(m K) of tunnelling, which was calculated again with the walls' scattering added to the modes' widths. Of the heat in those grains, tunnelling aside, half is carried below 29 cm⁻¹ and nine tenths below 68, and the lowest three branches carry 65%. Tunnelling isn't calculated again for the mean values without four-phonon scattering and with one isotope of each element, but is held at 1.4 W/(m K).", "By the fitted force constants, the lowest optical mode at Γ is 32 cm⁻¹, moving the atoms mostly along b, with 61% of its kinetic energy on Cd and 27% on S (18% on S1); and the lowest mode of the waves that double the cell, at q = (0, 0, 1/2), is 23 cm⁻¹, moving the atoms mostly along b, with 47% of its kinetic energy on Cd, 34% on S (19% on S1 and 15% on S2) and 10% on C. Under 40 cm⁻¹ the fit can be off by tens of cm⁻¹, and can hide a weak instability. A mode can be low because its atoms are heavy, so these shares needn't show which atom is held most loosely.", "At 300 K its phonons are strongly damped. Heat then also shifts their frequencies, which is left out, and can change the value by a third or more. The widths and the four-phonon share may be too high, and the conductivity too low, since the crystal has stiff bonds, with phonons up to 3153 cm⁻¹, and where such bonds swing, as in a molecular ion, this method can overstate four-phonon scattering. Hydrogen's zero-point motion is large, and its effect on the force constants is left out. In our test, r²SCAN gave LiH 1.5 times its measured conductivity, and NaH 3 times a pressed pellet's.", "A separate calculation of its harmonic spectrum, by frozen waves, found no imaginary mode at its own wavevectors."]}, "run_times": {"this_property": ["Drawing of randomly displaced supercells: 3 s on 4 vCPUs (Intel Xeon).", "r²SCAN+rVV10 single point, 74 runs: from 4 s (102 atoms, 2 k-points) to 27 s (170 atoms, 4 k-points) on 16 vCPUs, summing to 17 min.", "r²SCAN DFPT permittivity and Born charges with their ground state (34 atoms, 40 k-points, further k-points of its own for the field's response): 38 s on 16 vCPUs (Intel Xeon).", "phono3py and FourPhonon, phonon Boltzmann transport with three-phonon scattering and randomly sampled four-phonon processes, after a fit of force constants to given forces (34 atoms, 162 three-phonon q-points): 11 min on 16 vCPUs (Intel Xeon).", "Together these used 7.7 vCPU-hours."]}}